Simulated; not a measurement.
{"formula": "AgZn4In", "space_group": "F-43m", "property": "electric field gradients and quadrupole couplings", "method": {"name": "r²SCAN", "program": "dft", "known_error": "In our tests on 74 crystals, 83 quadrupole couplings of various elements lay typically 10% from the measured ones, and within 25% four times in five, though small ones can be far off."}, "notes": ["The gradients are for atoms at rest. Vzz is the tensor's principal value of largest size. A coupling is the size of eQVzz/h, for the isotope's tabulated quadrupole moment Q (Stone, IAEA, INDC(NDS)-0833, 2021).", "Spin–orbit coupling is left out, which can move the gradients at and beside In. In our tests it moved some heavy elements' by next to nothing, and Bi's in Bi₂Se₃ by over half."], "values": {"sites": {"Ag": {"Vzz_1e21_V_per_m2": 0.0}, "Zn": {"Vzz_1e21_V_per_m2": -3.54, "asymmetry": 0.0, "Vzz_axis": "along ⟨111⟩", "isotope": "67Zn", "quadrupole_coupling_size_MHz": 10.4, "highest_NQR_line_MHz": 3.13}, "In": {"Vzz_1e21_V_per_m2": 0.0}}}, "structure": {"cell": {"a": 7.333}, "sites": [["Ag", "4a", 0, 0, 0], ["Zn", "16e", 0.6258, 0.6258, 0.6258], ["In", "4c", 0.25, 0.25, 0.25]], "relaxed_in": "r²SCAN", "starting_structure": "a calculated one from the Alexandria database"}, "ground_state": {"method": "r²SCAN", "program": "dft", "energy_above_hull_meV_per_atom": 79, "magnetic_order": "none"}, "notes_on_the_results": {"notes": ["Among the atoms of Zn, Vzz lies along 4 different directions."]}, "run_times": {"this_property": ["r²SCAN single point with electric field gradients, 2 runs (6 atoms): 13 s (12×12×12 k-mesh) and 24 s (16×16×16 k-mesh) on 4 vCPUs (AMD EPYC)."]}}